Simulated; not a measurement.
{"formula": "Cs2NbCl2F4", "space_group": "C2/m", "property": "relaxed structure and formation energy", "method": {"name": "r²SCAN+rVV10", "program": "dft"}, "notes": ["A learned potential took the relaxation's first steps, and DFT finished it. No distortion of lower symmetry was looked for, except any that an order of spins or orbitals brings, so the crystal may be unstable against one.", "The hull is built from a list of measured and predicted phases of these elements, in the same method. Most of those were relaxed by a learned potential and then loosely by DFT, which in a few left the potential's cell as it was.", "In our tests the cohesive energies of 22 transition metals missed by 0.4 eV per atom on average, and a compound carries its elements' errors in proportion.", "The formation energy is relative to bcc Cs, bcc Nb, Cl₂ molecules and F₂ molecules.", "Our list of phases has no other structure of this formula, so none was compared.", "Without a U, the gap in r²SCAN+rVV10 of a compound with moments on an open d shell can be several times too narrow.", "r²SCAN+rVV10 can choose the wrong magnetic order, or give one to a crystal that really has none."], "caution": "Some of these results are doubtful; see the notes after them.", "structure": {"cell": {"a": 12.262, "b": 6.675, "c": 5.136, "beta": 93.32}, "sites": [["Cs", "4i", 0.3597, 0, 0.309], ["Nb", "2a", 0, 0, 0], ["Cl", "4i", 0.1747, 0, 0.7844], ["F", "8j", 0.0569, 0.2207, 0.2217]], "relaxed_in": "r²SCAN+rVV10", "before_relaxation": {"source": "a calculated one from the Alexandria database", "space_group": "C2/m", "cell": {"a": 12.935, "b": 6.664, "c": 5.476, "beta": 92.97}, "sites": [["Cs", "4i", 0.3562, 0, 0.3484], ["Nb", "2a", 0, 0, 0], ["Cl", "4i", 0.1763, 0, 0.836], ["F", "8j", 0.0442, 0.2228, 0.2261]]}}, "values": {"formation_energy_eV_per_atom": -2.883, "energy_above_hull_meV_per_atom": 35, "cohesive_energy_eV_per_atom": 4.49, "band_gap_eV": 0.76, "gap_is_direct": false, "least_direct_gap_eV": 0.84, "density_g_per_cm3": 4.0, "volume_Å3_per_atom": 23.32, "magnetic_order": "ferromagnetic", "kind_of_order_is_decided_in_this_method": false, "net_moment_μB_per_formula_unit": 1.0, "dimensions_of_bonding": 3, "is_polar": false, "nearest_neighbours_Å": {"Nb–F": 1.97, "Nb–Cl": 2.47, "Cs–F": 3.11}, "neighbours": {"Cs": "6 F (2 at 3.11, 2 at 3.17 and 2 at 3.50 Å) and 4 Cl (2 at 3.39, 1 at 3.42 and 1 at 3.43 Å) [2 more F at 4.00 Å]", "Nb": "4 F at 1.97 Å and 2 Cl at 2.47 Å [NbF₄Cl₂ octahedron, angles 83 to 97°]", "Cl": "1 Nb at 2.47 Å and 4 Cs (2 at 3.39, 1 at 3.42 and 1 at 3.43 Å)", "F": "1 Nb at 1.97 Å and 3 Cs (1 at 3.11, 1 at 3.17 and 1 at 3.50 Å)"}, "shortest_distances_of_other_pairs_Å": {"Cs–Cs": 3.86}, "lowest_mixture_of_other_formulas": [{"formula": "CsNbF6", "space_group": "R-3", "share_of_atoms": 0.5, "formation_energy_eV_per_atom": -3.455, "structure_is_from": "the Materials Project"}, {"formula": "CsCl", "space_group": "Pm-3m", "share_of_atoms": 0.257, "formation_energy_eV_per_atom": -2.341, "structure_is_from": "the Materials Project"}, {"formula": "Cs3Nb2Cl9", "space_group": "P6_3/mmc", "share_of_atoms": 0.146, "formation_energy_eV_per_atom": -2.012, "structure_is_by_analogy": true}, {"formula": "Nb2F5", "space_group": "Im-3m", "share_of_atoms": 0.097, "formation_energy_eV_per_atom": -3.043, "structure_is_from": "the Materials Project"}], "energy_above_that_mixture_meV_per_atom": 35}, "notes_on_the_results": {"notes": ["The lowest orders that were compared lie within 1 meV per magnetic atom of each other, so in this method the crystal would order only below about 10 K, if at all, unless other pairs of spins couple more strongly.", "The magnetic order is undecided, since the lowest states are too close to rank with confidence.", "The band gap is indirect, from the zone-boundary point k = (1, 0, −0.5) to Γ. Both edges of the gap belong to the majority spin. The least direct gap within one spin lies at a point near k = (0, 0.5, 0.5). Here k is in the reciprocal axes of the conventional cell."], "on_the_method": {"known_error": "On compounds with a large volume per atom in our tests, it missed measured formation enthalpies by 0.06 eV per atom and volumes by 1.7% on average. Its competing phases and elements may have used any of our builds. Put on one zero, their energies agreed within 0.13 meV per atom in nine of ten, but about one magnetic run in fifty ended in another state."}}, "run_times": {"relaxation_and_ground_state": ["The learned potential PET-MAD, first guess at the structure, which DFT may not use (9 atoms): 10 s on 4 vCPUs (AMD EPYC).", "r²SCAN+rVV10 single point, 9 runs (9 atoms): from 4 s (60 k-points, light settings) to 7 s (96 k-points, spin-polarised, light settings) on 4 vCPUs (AMD EPYC), summing to 59 s.", "r²SCAN+rVV10 single point, 23 runs (spin-polarised): from 3 s (18 atoms, 36 k-points, light settings) to 8 s (18 atoms, 96 k-points) on 16 vCPUs (AMD EPYC), summing to 2.0 min.", "r²SCAN+rVV10 relaxation, 4 runs (spin-polarised): from 5 s (9 atoms, 90 k-points, 2 steps) to 18 s (18 atoms, 50 k-points, 8 steps) on 16 vCPUs (AMD EPYC), summing to 40 s.", "r²SCAN+rVV10 single point with band energies, 2 runs (9 atoms, 192 k-points, spin-polarised): 7 s (bands at 36 k-points) and 10 s (bands at 187 k-points) on 16 vCPUs (AMD EPYC).", "Together these used 51 vCPU-minutes."]}}